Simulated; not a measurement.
{"formula": "MgTiN2", "space_group": "Pnma", "property": "Seebeck coefficient against doping and temperature", "of": {"carriers": "electrons"}, "method": {"name": "Boltzmann equation at a constant relaxation time, on HSE06's bands with spin–orbit coupling, as our own script fitted them to its levels and r²SCAN's", "program": "The DFT code and BoltzTraP2 26.3.1", "known_error": "In our tests on 16 doped crystals with gaps under 1 eV in r²SCAN, it missed 66 measured coefficients by 20 μV/K in the median, and nine in ten by under 70."}, "notes": ["BoltzTraP2 interpolated the bands from 211 k-points that symmetry leaves distinct, and misses further points near the edges by about 1 meV.", "Each mass is that of one parabolic band with as many electrons and the same conductivity or Seebeck coefficient.", "The values without an axis are for grains of all orientations side by side.", "While one sign of carrier conducts, the coefficient depends on how the relaxation time changes with energy, and not on its length. The second set of values has scattering in proportion to the density of states, which in doped crystals missed measurements by more, nearly always falling short, and sometimes had the wrong sign.", "The highest power factor is sought among the dopings of 10¹⁷ to 10²¹ per cm³ that give the coefficient the carriers' own sign, and leave the Fermi level within 0.5 eV of the gap.", "Doping only moves the Fermi level in the static crystal's bands, which is crude at 10²¹ per cm³. Phonon drag and polarons are left out, and whether the crystal can be so doped or so heated isn't calculated."], "caution": "Some of these results are doubtful; see the notes after them.", "values": {"net_doping_per_cm3": [1e+18, 1e+19, 1e+20, 1e+21], "seebeck_coefficient_microvolt_per_K": {"300 K": [-505, -308, -127, -28], "600 K": [-588, -390, -199, -61], "900 K": [-639, -441, -247, -92]}, "seebeck_coefficient_with_scattering_by_density_of_states_microvolt_per_K": {"300 K": [-468, -272, -98, 8], "600 K": [-546, -349, -159, -4], "900 K": [-589, -391, -197, -24]}, "seebeck_coefficient_by_axis_microvolt_per_K": {"a": {"300 K": [-503, -306, -125, -27], "600 K": [-584, -386, -195, -53], "900 K": [-632, -434, -239, -75]}, "b": {"300 K": [-503, -306, -125, -26], "600 K": [-584, -387, -195, -57], "900 K": [-635, -437, -243, -91]}, "c": {"300 K": [-536, -338, -150, -38], "600 K": [-625, -427, -234, -87], "900 K": [-681, -483, -287, -120]}}, "conductivity_over_relaxation_time_1e18_per_ohm_m_s": {"300 K": [0.041, 0.41, 4.0, 31], "600 K": [0.039, 0.39, 3.8, 30], "900 K": [0.036, 0.36, 3.5, 27]}, "conductivity_over_relaxation_time_by_axis_1e18_per_ohm_m_s": {"a": {"300 K": [0.025, 0.25, 2.4, 17], "600 K": [0.023, 0.23, 2.2, 16], "900 K": [0.021, 0.21, 2.0, 15]}, "b": {"300 K": [0.09, 0.9, 8.7, 63], "600 K": [0.084, 0.83, 8.1, 60], "900 K": [0.076, 0.76, 7.4, 56]}, "c": {"300 K": [0.0079, 0.081, 0.92, 13], "600 K": [0.0097, 0.098, 1.0, 13], "900 K": [0.011, 0.11, 1.1, 12]}}, "undoped_seebeck_coefficient_microvolt_per_K": {"900 K": 281}, "undoped_seebeck_coefficient_with_scattering_by_density_of_states_microvolt_per_K": {"900 K": 716}, "undoped_seebeck_coefficient_by_axis_microvolt_per_K": {"a": {"900 K": 184}, "b": {"900 K": 241}, "c": {"900 K": 560}}, "undoped_conductivity_over_relaxation_time_1e18_per_ohm_m_s": {"900 K": 0.00021}, "undoped_conductivity_over_relaxation_time_by_axis_1e18_per_ohm_m_s": {"a": {"900 K": 0.00011}, "b": {"900 K": 0.00042}, "c": {"900 K": 9.8e-05}}, "undoped_carriers_of_each_sign_per_cm3": {"900 K": 2000000000000000.0}, "fermi_level_above_the_conduction_band_bottom_eV": {"300 K": [-0.09, -0.03, 0.06, 0.31], "600 K": [-0.23, -0.11, 0.03, 0.3], "900 K": [-0.4, -0.22, -0.02, 0.27]}, "conductivity_mass_in_electron_masses": {"300 K": [0.69, 0.69, 0.71, 0.91], "600 K": [0.73, 0.73, 0.74, 0.95], "900 K": [0.79, 0.79, 0.81, 1.0]}, "seebeck_mass_in_electron_masses": {"300 K": [1.1, 1.1, 1.0, 0.92], "600 K": [1.0, 1.0, 1.0, 1.0], "900 K": [1.0, 1.0, 1.0, 1.1]}, "highest_power_factor_over_relaxation_time_1e10_W_per_m_K2_s": {"300 K": 6.5, "600 K": 16, "900 K": 26}, "doping_at_that_power_factor_per_cm3": {"300 K": 8e+19, "600 K": 2e+20, "900 K": 4e+20}, "seebeck_coefficient_at_that_power_factor_microvolt_per_K": {"300 K": -146, "600 K": -150, "900 K": -151}, "gap_of_these_bands_eV": 1.65}, "structure": {"cell": {"a": 6.073, "b": 4.258, "c": 7.077}, "sites": [["Mg", "4c", 0.0839, 0.25, 0.1198], ["Ti", "4c", 0.0772, 0.25, 0.6282], ["N", "4c", 0.4031, 0.25, 0.64], ["N", "4c", 0.4294, 0.25, 0.1117]], "relaxed_in": "r²SCAN", "starting_structure": "a calculated one from the Materials Project"}, "ground_state": {"method": "r²SCAN", "program": "dft", "energy_above_hull_meV_per_atom": 36, "magnetic_order": "none"}, "notes_on_the_results": {"notes": ["The bands are r²SCAN's, corrected by a fit to HSE06's own levels at 40 k-points. Near the edges the fit misses a point that is left out of it by about 1 meV, on average.", "The bands have a gap of 1.65 eV, against a gap of 0.93 eV in r²SCAN with spin–orbit coupling.", "Within 0.3 eV of their bottom, the conduction bands have minima at Γ (one valley).", "The undoped values hang on the gap, and the coefficient above all on the assumption that electrons and holes have the same relaxation time. At 900 K they hold only for a perfect crystal, since a real one's defects can outnumber so few carriers. At 900 K the coefficient can be tens of μV/K off, since the sums count no state over 18 kT from the Fermi level. At 300 and 600 K the gap is too wide for the sums to give them.", "The remaining notes are on the crystal's structure and ground state.", "The crystal lies 36 meV per atom above another structure of this formula, one from the Materials Project in space group R-3m.", "At its size, the gap in r²SCAN is typically 20 to 40% too narrow, by our tests, and can be under half the real one."]}, "run_times": {"this_property": ["r²SCAN+SOC single point with band energies, 6 runs (16 atoms, 96 k-points): from 12 s (bands at 4 k-points) to 32 s (bands at 97 k-points) on 16 vCPUs (AMD EPYC), summing to 2.0 min.", "Gaussian-process model of a hybrid's correction to the bands, 3 runs: 1 s each on 4 vCPUs (Intel Xeon), summing to 3 s.", "HSE06+SOC single point with band energies, 2 runs (16 atoms, 24 k-points, light settings): 65 s (bands at 12 k-points) and 95 s (bands at 18 k-points) on 16 vCPUs (AMD EPYC).", "BoltzTraP2, band interpolation and Boltzmann transport (16 atoms, 8 bands, 211 irreducible k-points): 9 s on 4 vCPUs (Intel Xeon).", "BoltzTraP2, band interpolation and search for valleys (16 atoms, 8 bands, 211 irreducible k-points): 7 s on 4 vCPUs (Intel Xeon).", "Together these used 76 vCPU-minutes."]}}